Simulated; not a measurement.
{"series": "Wet etching by HF, with 3 further water molecules: MO(OH)₂–NHMO(OH)₂", "what_changes": "the element M", "about": "These values are gathered from the members' own records, and the series may have further members that aren't given here. A pair of members is compared in the methods that have both. The methods disagree on it if two put it in opposite orders, each by more than any stated margin, and it's otherwise too close to tell if one is within that margin. Signs are counted likewise. A percentage is null where the mean size is within the margin. Agreement between methods doesn't show that they're right.", "quantities": [{"quantity": "the free-energy barrier at 25 °C, in kJ/mol, as the largest rise from the separate reactants, their complex or an intermediate", "methods_and_checks": ["Each cluster is a free molecule, whose name gives the bond that breaks after a dash, or as atoms 1 and 2 of its SMILES, and one step's rate isn't a film's etch rate. The functionals' values are def2-TZVPD single points by PySCF 2.15.1, in SMD water unless another continuum is named, on B3LYP-D4's structures, which a learned potential proposed, and with B3LYP-D4's vibrations. Any CCSD(T) is Psi4 1.11's DLPNO, with MP2's correction to the basis limit and ωB97M-V's solvation. The separate reactants are the cluster alone, and the etchant with its waters, each at 1 mol/L but for water, which is pure. Every method's barrier is along the path whose top is the lowest found by ωB97M-V, though it may start from a minimum beside that path, and every method's highest free energy is on that same path, which needn't be the lowest by the other methods. These calculations missed their check against measurements. ωB97M-V's barriers are 13 kJ/mol (17%) off on average for molecules in water, and order 49 of 53 clearly different pairs rightly, but its differences are about as far off as the measured ones are large. Against films' etch rates it's 27 kJ/mol (30%) off for Si, Ge and their compounds, and 44 (54%) too low for metals' oxides. It orders only 24 of 35 clear pairs of films rightly, and wrongly makes nitride faster than silica in dilute HF, and Ge slower than Si in H₂O₂.", "A metal starts with at most four neighbours here, fewer than it has in many solids, and so may react far more easily than its film. Its levels include its uptake of water, which is taken to be fast, so they aren't like for like with a nonmetal's. It can take up only the case's own few waters, which it shares with any second metal, so it may still have too few."], "members": [{"member": "NbO(OH)₂–NHNbO(OH)₂", "note": "Binding first.", "ωB97M-V": 29.4, "PBE0-D3(BJ)": 27.2, "r²SCAN-D4": 27.8, "LC-ωPBE-D3(BJ)": 30.8, "ωB97M-V in C-PCM": 26.4}, {"member": "TaO(OH)₂–NHTaO(OH)₂", "note": "Binding first.", "ωB97M-V": 51.6, "PBE0-D3(BJ)": 46.0, "r²SCAN-D4": 47.2, "LC-ωPBE-D3(BJ)": 57.8, "ωB97M-V in C-PCM": 69.3}], "agreement": {"margin": 4.0, "all methods": {"on_each_member's_sign": {"agree": 2, "disagree": 0}, "on_each_pair's_order": {"agree": 1, "disagree": 0}}, "PBE0-D3(BJ) against ωB97M-V": {"on_each_member's_sign": {"agree": 2, "disagree": 0}, "on_each_pair's_order": {"agree": 1, "disagree": 0}, "mean_difference": -3.9, "mean_absolute_difference_as_percent_of_the_mean_size": 9.6, "mean_absolute_difference_in_changes_between_members_as_percent_of_their_mean_size": 15.3}, "r²SCAN-D4 against ωB97M-V": {"on_each_member's_sign": {"agree": 2, "disagree": 0}, "on_each_pair's_order": {"agree": 1, "disagree": 0}, "mean_difference": -3.0, "mean_absolute_difference_as_percent_of_the_mean_size": 7.4, "mean_absolute_difference_in_changes_between_members_as_percent_of_their_mean_size": 12.6}, "LC-ωPBE-D3(BJ) against ωB97M-V": {"on_each_member's_sign": {"agree": 2, "disagree": 0}, "on_each_pair's_order": {"agree": 1, "disagree": 0}, "mean_difference": 3.8, "mean_absolute_difference_as_percent_of_the_mean_size": 9.4, "mean_absolute_difference_in_changes_between_members_as_percent_of_their_mean_size": 21.6}, "ωB97M-V in C-PCM against ωB97M-V": {"on_each_member's_sign": {"agree": 2, "disagree": 0}, "on_each_pair's_order": {"agree": 1, "disagree": 0}, "mean_difference": 7.35, "mean_absolute_difference_as_percent_of_the_mean_size": 25.6, "mean_absolute_difference_in_changes_between_members_as_percent_of_their_mean_size": 93.2}}}, {"quantity": "the path's highest free energy above the separate reactants at 25 °C, in kJ/mol", "methods_and_checks": ["Each cluster is a free molecule, whose name gives the bond that breaks after a dash, or as atoms 1 and 2 of its SMILES, and one step's rate isn't a film's etch rate. The functionals' values are def2-TZVPD single points by PySCF 2.15.1, in SMD water unless another continuum is named, on B3LYP-D4's structures, which a learned potential proposed, and with B3LYP-D4's vibrations. Any CCSD(T) is Psi4 1.11's DLPNO, with MP2's correction to the basis limit and ωB97M-V's solvation. The separate reactants are the cluster alone, and the etchant with its waters, each at 1 mol/L but for water, which is pure. Every method's barrier is along the path whose top is the lowest found by ωB97M-V, though it may start from a minimum beside that path, and every method's highest free energy is on that same path, which needn't be the lowest by the other methods. These calculations missed their check against measurements. ωB97M-V's barriers are 13 kJ/mol (17%) off on average for molecules in water, and order 49 of 53 clearly different pairs rightly, but its differences are about as far off as the measured ones are large. Against films' etch rates it's 27 kJ/mol (30%) off for Si, Ge and their compounds, and 44 (54%) too low for metals' oxides. It orders only 24 of 35 clear pairs of films rightly, and wrongly makes nitride faster than silica in dilute HF, and Ge slower than Si in H₂O₂.", "A metal starts with at most four neighbours here, fewer than it has in many solids, and so may react far more easily than its film. Its levels include its uptake of water, which is taken to be fast, so they aren't like for like with a nonmetal's. It can take up only the case's own few waters, which it shares with any second metal, so it may still have too few."], "members": [{"member": "NbO(OH)₂–NHNbO(OH)₂", "ωB97M-V": -55.0, "PBE0-D3(BJ)": -33.2, "r²SCAN-D4": -54.3, "LC-ωPBE-D3(BJ)": -58.9, "ωB97M-V in C-PCM": -74.3}, {"member": "TaO(OH)₂–NHTaO(OH)₂", "ωB97M-V": -93.2, "PBE0-D3(BJ)": -71.6, "r²SCAN-D4": -92.0, "LC-ωPBE-D3(BJ)": -99.4, "ωB97M-V in C-PCM": -116.9}], "agreement": {"margin": 4.0, "all methods": {"on_each_member's_sign": {"agree": 2, "disagree": 0}, "on_each_pair's_order": {"agree": 1, "disagree": 0}}, "PBE0-D3(BJ) against ωB97M-V": {"on_each_member's_sign": {"agree": 2, "disagree": 0}, "on_each_pair's_order": {"agree": 1, "disagree": 0}, "mean_difference": 21.7, "mean_absolute_difference_as_percent_of_the_mean_size": 29.3, "mean_absolute_difference_in_changes_between_members_as_percent_of_their_mean_size": 0.5}, "r²SCAN-D4 against ωB97M-V": {"on_each_member's_sign": {"agree": 2, "disagree": 0}, "on_each_pair's_order": {"agree": 1, "disagree": 0}, "mean_difference": 0.95, "mean_absolute_difference_as_percent_of_the_mean_size": 1.3, "mean_absolute_difference_in_changes_between_members_as_percent_of_their_mean_size": 1.3}, "LC-ωPBE-D3(BJ) against ωB97M-V": {"on_each_member's_sign": {"agree": 2, "disagree": 0}, "on_each_pair's_order": {"agree": 1, "disagree": 0}, "mean_difference": -5.05, "mean_absolute_difference_as_percent_of_the_mean_size": 6.8, "mean_absolute_difference_in_changes_between_members_as_percent_of_their_mean_size": 6.0}, "ωB97M-V in C-PCM against ωB97M-V": {"on_each_member's_sign": {"agree": 2, "disagree": 0}, "on_each_pair's_order": {"agree": 1, "disagree": 0}, "mean_difference": -21.5, "mean_absolute_difference_as_percent_of_the_mean_size": 29.0, "mean_absolute_difference_in_changes_between_members_as_percent_of_their_mean_size": 11.5}}}, {"quantity": "the free energy of the whole reaction with the neutral reagent, between separate molecules with no explicit water at 25 °C, in kJ/mol", "methods_and_checks": ["Each cluster is a free molecule, whose name gives the bond that breaks after a dash, or as atoms 1 and 2 of its SMILES, and one step's rate isn't a film's etch rate. The functionals' values are def2-TZVPD single points by PySCF 2.15.1, in SMD water unless another continuum is named, on B3LYP-D4's structures, which a learned potential proposed, and with B3LYP-D4's vibrations. Any CCSD(T) is Psi4 1.11's DLPNO, with MP2's correction to the basis limit and ωB97M-V's solvation. The separate reactants are the cluster alone, and the etchant with its waters, each at 1 mol/L but for water, which is pure.", "Against eight measured equilibria, ωB97M-V's net reactions are 28 kJ/mol (109%) too favourable for the four in which HF replaces a borate's OH, and 6 (47%) off on average for the rest.", "Against the NBS tables (Wagman et al., J. Phys. Chem. Ref. Data 11, Suppl. 2, 1982), ωB97M-V in SMD hydrates a lone HF 14 kJ/mol (43%) too weakly, and a water 4 kJ/mol (16%) too strongly, which by itself makes the side with HF too high."], "members": [{"member": "NbO(OH)₂–NHNbO(OH)₂", "note": "The form of [NH2][Nb](=[O])([OH])[OH] that is used has NH₃(Nb) and O(Nb) in place of the named form's NH₂(Nb) and OH(Nb), since none was found that is clearly lower by ωB97M-V.", "ωB97M-V": -97.3, "PBE0-D3(BJ)": -93.4, "r²SCAN-D4": -103.1, "LC-ωPBE-D3(BJ)": -103.8, "CCSD(T)": -103.2, "ωB97M-V in C-PCM": -81.8}, {"member": "TaO(OH)₂–NHTaO(OH)₂", "ωB97M-V": -81.1, "PBE0-D3(BJ)": -76.2, "r²SCAN-D4": -84.1, "LC-ωPBE-D3(BJ)": -83.7, "CCSD(T)": -72.9, "ωB97M-V in C-PCM": -76.5}], "agreement": {"margin": 4.0, "all methods": {"on_each_member's_sign": {"agree": 2, "disagree": 0}, "on_each_pair's_order": {"agree": 1, "disagree": 0}}, "PBE0-D3(BJ) against ωB97M-V": {"on_each_member's_sign": {"agree": 2, "disagree": 0}, "on_each_pair's_order": {"agree": 1, "disagree": 0}, "mean_difference": 4.4, "mean_absolute_difference_as_percent_of_the_mean_size": 4.9, "mean_absolute_difference_in_changes_between_members_as_percent_of_their_mean_size": 6.2}, "r²SCAN-D4 against ωB97M-V": {"on_each_member's_sign": {"agree": 2, "disagree": 0}, "on_each_pair's_order": {"agree": 1, "disagree": 0}, "mean_difference": -4.4, "mean_absolute_difference_as_percent_of_the_mean_size": 4.9, "mean_absolute_difference_in_changes_between_members_as_percent_of_their_mean_size": 17.3}, "LC-ωPBE-D3(BJ) against ωB97M-V": {"on_each_member's_sign": {"agree": 2, "disagree": 0}, "on_each_pair's_order": {"agree": 1, "disagree": 0}, "mean_difference": -4.55, "mean_absolute_difference_as_percent_of_the_mean_size": 5.1, "mean_absolute_difference_in_changes_between_members_as_percent_of_their_mean_size": 24.1}, "CCSD(T) against ωB97M-V": {"on_each_member's_sign": {"agree": 2, "disagree": 0}, "on_each_pair's_order": {"agree": 1, "disagree": 0}, "mean_difference": 1.15, "mean_absolute_difference_as_percent_of_the_mean_size": 7.9, "mean_absolute_difference_in_changes_between_members_as_percent_of_their_mean_size": 87.0}, "ωB97M-V in C-PCM against ωB97M-V": {"on_each_member's_sign": {"agree": 2, "disagree": 0}, "on_each_pair's_order": {"agree": 1, "disagree": 0}, "mean_difference": 10.0, "mean_absolute_difference_as_percent_of_the_mean_size": 11.3, "mean_absolute_difference_in_changes_between_members_as_percent_of_their_mean_size": 67.3}}}]}